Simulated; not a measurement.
{"formula": "BaNi2S3", "space_group": "Cmcm", "property": "electric field gradients and quadrupole couplings", "method": {"name": "r²SCAN", "program": "our DFT code", "known_error": "In our tests on 74 crystals, none a known magnet or with a U, 83 quadrupole couplings lay typically 10% from the measured ones, but small ones can be far off, and in four salts with nearly degenerate d orbitals Fe's Mössbauer splittings were mostly 1.6 to 3 times too large."}, "notes": ["The gradients are for atoms at rest. Vzz is the tensor's principal value of largest size. A coupling is the size of eQVzz/h, for the isotope's tabulated quadrupole moment Q (Stone, IAEA, INDC(NDS)-0833, 2021). A site's number counts its element's sites in the structure's order.", "The gradient at Ni is less sure than the known error says. In our repeats of gradients over 0.3 × 10²¹ V/m² that passed our other checks, our DFT code's and VASP's sizes differed by over a quarter at 17 of 48 sites of Ni and 12 of 44 of Ir, against 4% of all others.", "The gradients are those of the magnetic state, whose order, uneven filling of the orbitals or slight distortion can give a site a gradient or an asymmetry that the structure's symmetry forbids. Where it makes a site's atoms differ, the largest is given. An NQR line leaves out the hyperfine field of that order, which would split it.", "The remaining notes are on the crystal's structure and ground state.", "r²SCAN's large moments can open a gap in a chalcogenide or pnictide of Fe, Co or Ni that is really a metal, as FeSe is, though a real gap may also be over twice as wide.", "r²SCAN can choose the wrong magnetic order, or give one to a crystal that really has none."], "caution": "Some of these results are doubtful; see the notes after them.", "values": {"sites": {"Ba": {"Vzz_1e21_V_per_m2": 6.62, "asymmetry": 0.21, "isotope": "137Ba", "quadrupole_coupling_size_MHz": 37.8, "highest_NQR_line_MHz": 19.0}, "Ni": {"Vzz_1e21_V_per_m2": 4.22, "asymmetry": 0.13, "isotope": "61Ni", "quadrupole_coupling_size_MHz": 16.5, "highest_NQR_line_MHz": 8.29}, "S1": {"Vzz_1e21_V_per_m2": 3.33, "asymmetry": 0.86, "Vzz_axis": "along a", "isotope": "33S", "quadrupole_coupling_size_MHz": 5.58, "highest_NQR_line_MHz": 3.12}, "S2": {"Vzz_1e21_V_per_m2": -6.44, "asymmetry": 0.53, "Vzz_axis": "at 88° to its shortest bond (to Ni)", "isotope": "33S", "quadrupole_coupling_size_MHz": 10.8, "highest_NQR_line_MHz": 5.65}}}, "structure": {"cell": {"a": 8.874, "b": 10.988, "c": 5.135}, "sites": [["Ba", "4c", 0, 0.1842, 0.25], ["Ni", "8e", 0.343, 0, 0], ["S", "4c", 0, 0.6107, 0.25], ["S", "8g", 0.2111, 0.8772, 0.25]], "relaxed_in": "r²SCAN", "starting_structure": "a calculated one from the Alexandria database"}, "ground_state": {"method": "r²SCAN", "program": "our DFT code", "energy_above_hull_meV_per_atom": 66, "magnetic_order": "antiferromagnetic"}, "notes_on_the_results": {"notes": ["By Löwdin's projections, S1's p orbital along the axis of Vzz holds 1.51 electrons, and the two across it 1.58 each on average; S2's p orbital along the axis of Vzz holds 1.69 electrons, and the two across it 1.54 each on average. These counts move charge from anions to cations, so they compare only between sites with like neighbours, and to about 0.03 electron. In our tests an imbalance of under 0.2 electron followed the gradient poorly.", "Where the asymmetry is near 1, Vzz's sign and axis say little.", "The remaining notes are on the crystal's structure and ground state.", "Another structure of this formula, one built by analogy with a form of BaPt₂S₃, in space group P4_12_12, lies 29 meV per atom below the crystal."]}, "run_times": {"this_property": ["Our DFT code, r²SCAN single point with electric field gradients (24 atoms, 180 k-points, spin-polarised): 2.1 min on 16 vCPUs (Intel Xeon).", "Our DFT code, r²SCAN single point (24 atoms, 180 k-points, spin-polarised): 99 s on 16 vCPUs (AMD EPYC).", "Together these used 60 vCPU-minutes."]}}